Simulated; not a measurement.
{"material": "amorphous H₃₇Si₃₇N₂₆ at 2.243 g/cm³", "family": "covalent amorphous films", "design": {"base": "Si", "second": "H", "second_percent": 37, "third": "N", "third_percent": 26, "fourth": null, "fourth_percent": 0, "packing": 93}, "nominal_atomic_percent": {"H": 37.0, "N": 26.0, "Si": 37.0}, "method": "One cell of this glass, which learned potentials quenched from the melt and DFT then relaxed. One cell's values scatter about the glass's. Springs hindered gas molecules from forming while it was hot, and where there is Si they also hinder any O from bonding to C or H. The density is an input. So fast a quench leaves far more dangling bonds than a real film has, and the composition may really crystallise or unmix. VASP then calculated the cells in r²SCAN+rVV10 at one k-point, without spin. A cell counts as relaxed if no force is over 0.15 eV/Å. A learned potential proposes how the ions follow a strain or a field, and directions in which it slides are pinned. That can leave one cell's modulus a fifth too high. The moduli are Voigt's averages, an upper bound. Neighbours are counted within 0.4 Å of the sum of their covalent radii but not across four-membered rings, and their means are over the atoms other than hydrogen. The mean bond length averages each kind of bond's median, and leaves out bonds to hydrogen. The formation energy is from the elements' crystals and molecules, whose runs had their own cutoff and k-meshes, with no correction. The electrons' responses are plain r²SCAN's. The spectrum is of independent electrons on a finer mesh, with the empty bands raised by HSE06's shift. The index is at 633 nm, from ε∞ in a finite field, with that spectrum's dispersion. A defect's absorption can pull a cell's index below √ε∞.", "check_against_measurements": {"summary": "Against measurements on deposited films, at their measured densities, this method's mean error, and its root-mean-square error in a change, were: Young's modulus 15% high and 31% (9 cases, and 4 with no value); index 31% high and 76% (10 cases, and 7 with no value); dielectric constant κ 4% low and 23% (13 cases, and 1 with no value). Over amorphous materials of all sorts, they were 1% high and 2% for 50 bond lengths, and 1% high and 13% for 53 coordination numbers. The index did no better than predicting no change. No formation energy or thermal conductivity was compared.", "properties": {"Young's modulus": {"bar": "missed, with an error in a change of 31%, against a bar of 22% and 143% for predicting no change", "least_change_taken_as_resolved": "37%"}, "dielectric constant κ": {"bar": "missed, with an error in a change of 23%, against a bar of 15% and 40% for predicting no change", "least_change_taken_as_resolved": "27%"}, "mean bond length": {"bar": "missed, with an error in a change of 2.7% among films, against a bar of 2% and 22% for predicting no change", "least_change_taken_as_resolved": "4%"}, "mean coordination number": {"bar": "missed, with an error in a change of 13% (15% among films), against a bar of 10% and 69% for predicting no change", "least_change_taken_as_resolved": "17%"}}, "failed": {"refractive index": "an error in a change of 76%, against a bar of 3.5% and 18% for predicting no change"}}, "atoms_in_the_cell": {"H": 49, "N": 35, "Si": 49}, "density_g_per_cm3": 2.243, "youngs_modulus_gpa": 91.724, "mean_coordination": 3.595, "mean_bond_length_angstrom": 1.834, "formation_energy_ev_per_atom": -0.469, "pressure_gpa": 3.773, "static_dielectric_constant": 6.982, "refractive_index": 2.193, "bulk_modulus_gpa": 68.422, "shear_modulus_gpa": 35.926, "electronic_dielectric_constant": 4.417, "hse06_gap_between_levels_at_gamma_ev": 2.082, "failures": [], "structure_from_the_learned_potential": {"cubic_cell_side_angstrom": 11.235, "positions_angstrom": {"H": [[4.009, 7.321, 5.143], [2.166, 7.393, 1.576], [8.698, 7.934, 1.68], [3.279, 1.283, 4.649], [5.056, 9.869, 7.177], [1.39, 6.733, 9.08], [2.36, 5.646, 7.573], [4.517, 10.776, 1.867], [5.935, 0.231, 8.875], [5.985, 8.02, 0.954], [7.587, 1.588, 9.178], [3.314, 6.249, 3.074], [4.341, 5.292, 5.173], [8.549, 3.715, 1.205], [5.16, 6.59, 6.56], [2.848, 6.704, 10.653], [5.124, 7.615, 10.036], [1.008, 5.674, 2.55], [5.199, 5.323, 2.999], [10.717, 6.52, 0.352], [9.455, 4.298, 9.38], [9.666, 2.528, 5.731], [8.425, 4.22, 5.858], [5.665, 2.598, 8.732], [0.881, 1.475, 10.045], [11.037, 6.629, 7.364], [2.42, 4.092, 10.562], [11.088, 7.847, 5.561], [10.079, 5.851, 5.248], [4.5, 9.857, 9.896], [2.928, 9.442, 7.015], [11.219, 3.799, 1.503], [9.322, 5.608, 7.563], [3.858, 8.625, 0.382], [4.465, 4.634, 0.826], [2.827, 8.488, 8.905], [10.016, 6.469, 2.98], [7.401, 2.143, 6.055], [2.71, 3.5, 1.014], [11.208, 4.267, 10.988], [7.709, 4.241, 8.106], [1.985, 7.745, 6.68], [8.451, 2.8, 4.107], [7.297, 4.863, 4.116], [9.579, 1.887, 7.93], [9.164, 8.628, 7.736], [5.157, 1.712, 6.856], [5.949, 3.966, 6.734], [7.375, 10.165, 7.612]], "N": [[1.394, 8.968, 10.879], [7.019, 9.425, 10.26], [0.299, 9.037, 8.394], [1.381, 1.8, 2.3], [5.637, 0.43, 4.543], [8.503, 11.165, 0.544], [1.902, 8.295, 4.088], [6.777, 9.998, 2.511], [0.801, 1.581, 5.601], [2.795, 3.963, 3.497], [11.119, 8.721, 2.073], [2.93, 3.466, 6.164], [2.905, 0.822, 0.176], [9.786, 1.994, 10.552], [9.793, 8.83, 10.911], [0.304, 4.032, 6.804], [6.996, 1.48, 2.467], [8.505, 0.104, 4.242], [4.233, 1.832, 2.314], [5.329, 3.023, 4.531], [0.095, 10.476, 4.185], [10.238, 10.562, 6.378], [5.743, 0.33, 0.256], [0.066, 11.161, 0.636], [7.754, 6.773, 5.897], [4.387, 8.581, 2.903], [2.102, 10.277, 2.225], [6.887, 7.27, 3.269], [0.018, 3.697, 3.962], [9.207, 8.627, 4.174], [6.802, 9.272, 5.223], [9.832, 1.744, 2.228], [9.289, 10.804, 9.103], [1.564, 5.783, 5.135], [2.349, 11.008, 8.801]], "Si": [[6.494, 6.968, 7.098], [8.642, 9.998, 10.495], [9.025, 1.271, 9.147], [3.903, 3.949, 4.806], [4.475, 1.467, 0.626], [6.016, 2.637, 6.094], [8.516, 1.579, 3.319], [5.083, 3.894, 9.156], [9.756, 7.898, 2.685], [11.205, 9.423, 0.498], [1.611, 0.412, 1.307], [0.758, 3.09, 8.247], [6.651, 5.559, 3.002], [3.423, 7.504, 3.808], [6.458, 7.851, 10.626], [10.067, 9.802, 7.891], [2.815, 3.45, 9.28], [5.735, 10.619, 10.057], [7.714, 7.921, 4.662], [8.96, 5.559, 6.146], [2.142, 1.966, 6.656], [9.895, 0.946, 0.694], [0.109, 7.305, 8.628], [6.003, 8.488, 2.474], [0.573, 11.127, 5.742], [2.596, 7.891, 0.27], [1.252, 7.453, 5.443], [9.935, 7.136, 10.474], [5.529, 1.753, 3.414], [6.397, 9.305, 6.925], [6.841, 5.305, 8.658], [5.336, 3.625, 0.163], [11.194, 2.745, 2.521], [7.005, 0.097, 1.395], [7.342, 4.547, 1.007], [9.726, 10.204, 4.736], [6.927, 10.613, 4.169], [0.979, 9.434, 3.186], [1.313, 4.853, 3.72], [11.038, 2.961, 5.509], [10.52, 3.454, 9.977], [7.872, 6.068, 10.57], [2.638, 10.896, 6.999], [3.677, 10.171, 2.866], [3.958, 11.201, 4.93], [1.751, 9.448, 9.242], [2.797, 2.792, 2.285], [1.835, 4.787, 6.516], [2.316, 1.183, 9.813]]}}, "structure_relaxed_by_dft": {"cubic_cell_side_angstrom": 11.235, "positions_angstrom": {"H": [[4.022, 7.391, 5.158], [2.048, 7.282, 1.554], [8.737, 7.807, 1.665], [3.246, 1.274, 4.627], [4.988, 9.772, 7.163], [1.31, 6.678, 9.033], [2.416, 5.717, 7.573], [4.504, 10.753, 1.77], [5.749, 0.192, 8.855], [5.912, 8.005, 0.932], [7.531, 1.548, 9.345], [3.34, 6.266, 3.089], [4.354, 5.319, 5.142], [8.568, 3.715, 1.166], [5.131, 6.521, 6.544], [2.683, 6.593, 10.595], [5.134, 7.626, 9.979], [1.019, 5.674, 2.545], [5.166, 5.342, 2.937], [10.728, 6.498, 0.324], [9.915, 4.584, 9.919], [9.676, 2.564, 5.777], [8.383, 4.201, 5.806], [5.764, 2.535, 8.676], [0.89, 1.43, 9.973], [10.909, 6.705, 7.331], [2.644, 4.241, 10.563], [11.023, 7.811, 5.472], [10.022, 5.836, 5.159], [4.472, 9.783, 10.069], [2.935, 9.39, 7.072], [11.007, 3.928, 1.584], [9.336, 5.565, 7.503], [3.827, 8.407, 0.377], [4.512, 4.762, 0.669], [2.801, 8.416, 8.917], [10.118, 6.459, 3.037], [7.396, 2.149, 6.11], [2.81, 3.558, 0.99], [0.559, 3.686, 11.136], [7.792, 4.249, 8.152], [1.887, 7.786, 6.69], [8.453, 2.802, 4.154], [7.254, 4.874, 4.132], [9.448, 2.001, 7.956], [9.128, 8.651, 7.778], [5.131, 1.683, 6.83], [5.934, 3.963, 6.742], [7.3, 10.149, 7.608]], "N": [[1.384, 8.94, 10.878], [7.004, 9.454, 10.252], [0.282, 9.044, 8.401], [1.347, 1.902, 2.199], [5.611, 0.422, 4.522], [8.497, 11.189, 0.538], [1.895, 8.31, 4.07], [6.761, 10.003, 2.477], [0.81, 1.589, 5.648], [2.804, 3.98, 3.504], [11.112, 8.748, 2.072], [2.947, 3.48, 6.175], [2.912, 0.872, 0.154], [9.811, 2.014, 10.561], [9.774, 8.847, 10.924], [0.339, 4.077, 6.833], [6.993, 1.498, 2.473], [8.484, 0.087, 4.232], [4.228, 1.847, 2.316], [5.344, 3.038, 4.529], [0.084, 10.484, 4.182], [10.242, 10.56, 6.374], [5.756, 0.395, 0.24], [0.068, 11.175, 0.618], [7.727, 6.752, 5.863], [4.37, 8.601, 2.876], [2.095, 10.336, 2.216], [6.864, 7.268, 3.24], [0.044, 3.705, 3.998], [9.182, 8.626, 4.15], [6.771, 9.254, 5.206], [9.824, 1.739, 2.25], [9.284, 10.847, 9.104], [1.591, 5.813, 5.143], [2.382, 10.977, 8.795]], "Si": [[6.464, 6.925, 7.062], [8.637, 10.026, 10.488], [8.982, 1.316, 9.183], [3.909, 3.961, 4.815], [4.472, 1.51, 0.627], [5.999, 2.627, 6.1], [8.507, 1.583, 3.343], [5.149, 3.82, 9.092], [9.788, 7.866, 2.691], [11.205, 9.433, 0.495], [1.602, 0.459, 1.281], [0.822, 3.1, 8.24], [6.627, 5.55, 2.991], [3.424, 7.532, 3.815], [6.449, 7.876, 10.608], [10.051, 9.825, 7.896], [2.862, 3.503, 9.293], [5.677, 10.621, 10.086], [7.695, 7.916, 4.638], [8.934, 5.536, 6.095], [2.192, 1.942, 6.696], [9.892, 0.955, 0.703], [0.049, 7.316, 8.606], [5.986, 8.496, 2.449], [0.598, 11.127, 5.739], [2.511, 7.77, 0.248], [1.214, 7.478, 5.424], [9.919, 7.151, 10.482], [5.522, 1.761, 3.42], [6.35, 9.265, 6.906], [6.873, 5.299, 8.666], [5.341, 3.649, 0.109], [11.144, 2.807, 2.53], [7.004, 0.125, 1.388], [7.336, 4.516, 1.011], [9.716, 10.198, 4.734], [6.9, 10.607, 4.155], [0.982, 9.466, 3.174], [1.322, 4.874, 3.739], [11.062, 2.981, 5.551], [10.783, 3.377, 10.12], [7.856, 6.091, 10.604], [2.657, 10.851, 6.962], [3.689, 10.211, 2.827], [3.908, 11.186, 4.907], [1.758, 9.424, 9.234], [2.807, 2.842, 2.264], [1.875, 4.829, 6.539], [2.34, 1.182, 9.762]]}}, "run_times": ["melt and quenches on learned NEPs in LAMMPS, and an anneal on PET-MAD-S 1.6, 6 runs (133 to 137 atoms): 6,044 to 6,354 s each on 4 vCPUs (AMD EPYC).", "r²SCAN+rVV10 relaxation in VASP, 6 runs (133 to 137 atoms): 239 to 2,173 s each on 16 vCPUs (AMD EPYC, Intel Xeon).", "r²SCAN response to a field in VASP, 4 runs (133 to 137 atoms): 723 to 948 s each on 16 vCPUs (AMD EPYC, Intel Xeon).", "r²SCAN+rVV10 force constants in VASP, 4 runs (133 to 137 atoms): 662 to 788 s each on 16 vCPUs (AMD EPYC, Intel Xeon).", "r²SCAN+rVV10 elastic constants in VASP, 6 runs (133 to 137 atoms): 945 to 2,905 s each on 16 vCPUs (AMD EPYC).", "HSE06 levels in VASP, 4 runs (133 to 137 atoms): 116 to 157 s each on 16 vCPUs (AMD EPYC, Intel Xeon).", "r²SCAN optical spectrum in VASP, 4 runs (133 to 137 atoms): 353 to 537 s each on 16 vCPUs (AMD EPYC, Intel Xeon)."]}